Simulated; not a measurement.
{"formula": "Sr2Cu15Zn2", "space_group": "R-3m", "property": "relaxed structure and formation energy", "method": {"name": "r²SCAN", "program": "dft", "known_error": "On alloys and other crystals with few anions or none in our tests, it missed measured formation enthalpies by 0.05 eV per atom and volumes by 1.5% on average. Its competing phases and elements may have used any of our builds. Put on one zero, their energies agreed within 0.13 meV per atom in nine of ten, but about one magnetic run in fifty ended in another state."}, "notes": ["A learned potential took the relaxation's first steps, and DFT finished it. No distortion of lower symmetry was looked for, except any that an order of spins or orbitals brings, so the crystal may be unstable against one.", "The hull is built from a list of measured and predicted phases of these elements, in the same method. Most of those were relaxed by a learned potential and then loosely by DFT, which in a few left the potential's cell as it was.", "In our tests the cohesive energies of 22 transition metals missed by 0.4 eV per atom on average, and a compound carries its elements' errors in proportion.", "The states at the Fermi level are averaged over about 0.1 eV.", "A label such as Cu1 counts that element's sites, in the structure's order.", "The formation energy is relative to fcc Sr (ferromagnetic in r²SCAN, unlike the real metal; the moments lower that metal by about 8 meV per Sr atom), fcc Cu and hcp Zn.", "Our list of phases has no other structure of this formula, so none was compared."], "structure": {"cell": {"a": 8.651, "c": 12.604}, "sites": [["Sr", "6c", 0, 0, 0.3483], ["Cu", "9d", 0.5, 0, 0.5], ["Cu", "18f", 0.2897, 0, 0], ["Cu", "18h", 0.1625, 0.8375, 0.1758], ["Zn", "6c", 0, 0, 0.0987]], "relaxed_in": "r²SCAN", "before_relaxation": {"source": "a calculated one from the Alexandria database", "space_group": "R-3m", "cell": {"a": 8.768, "c": 12.737}, "sites": [["Sr", "6c", 0, 0, 0.3476], ["Cu", "9d", 0.5, 0, 0.5], ["Cu", "18f", 0.2914, 0, 0], ["Cu", "18h", 0.1629, 0.8371, 0.1763], ["Zn", "6c", 0, 0, 0.0993]]}}, "values": {"formation_energy_eV_per_atom": -0.045, "energy_above_hull_meV_per_atom": 28, "cohesive_energy_eV_per_atom": 3.46, "band_gap_eV": 0.0, "states_at_fermi_level_per_eV_per_atom": 0.33, "unenhanced_sommerfeld_coefficient_mJ_per_K2_per_mol_of_atoms": 0.79, "density_g_per_cm3": 7.68, "volume_Å3_per_atom": 14.33, "magnetic_order": "none", "dimensions_of_bonding": 3, "is_polar": false, "nearest_neighbours_Å": {"Cu–Cu": 2.47, "Zn–Zn": 2.49, "Sr–Cu": 3.1}, "neighbours": {"Sr": "18 Cu at 3.10 to 3.39 Å, 1 Zn at 3.15 Å and 1 Sr at 3.82 Å", "Cu1": "8 Cu at 2.47 Å, 2 Zn at 2.64 Å and 2 Sr at 3.39 Å [icosahedron]", "Cu2": "8 Cu at 2.47 to 2.69 Å, 2 Zn at 2.80 Å and 2 Sr at 3.10 Å [distorted icosahedron]", "Cu3": "8 Cu at 2.47 to 2.69 Å, 1 Zn at 2.62 Å and 3 Sr (1 at 3.13, 1 at 3.26 and 1 at 3.27 Å) [distorted icosahedron]", "Zn": "1 Zn at 2.49 Å, 12 Cu (3 at 2.62, 3 at 2.64 and 6 at 2.80 Å) and 1 Sr at 3.15 Å"}, "lowest_mixture_of_other_formulas": [{"formula": "SrCu13", "space_group": "Fm-3c", "share_of_atoms": 0.608, "formation_energy_eV_per_atom": -0.031, "structure_is_by_analogy": true}, {"formula": "SrCu9Zn4", "space_group": "I4/mcm", "share_of_atoms": 0.203, "formation_energy_eV_per_atom": -0.118, "structure_is_from": "Alexandria"}, {"formula": "SrCu2Zn", "space_group": "R-3m", "share_of_atoms": 0.19, "formation_energy_eV_per_atom": -0.161, "structure_is_from": "OQMD"}], "energy_above_that_mixture_meV_per_atom": 28}, "notes_on_the_results": {"notes": ["The relaxed crystal is itself among the listed phases, one from Alexandria.", "No lower state came from starting with parallel spins."]}, "run_times": {"relaxation_and_ground_state": ["The learned potential PET-MAD, first guess at the structure, which DFT may not use (19 atoms): 13 s on 4 vCPUs (Intel Xeon).", "r²SCAN single point, 5 runs (19 atoms): from 11 s (112 k-points, light settings) to 40 s (400 k-points) on 4 vCPUs, summing to 1.7 min.", "r²SCAN relaxation (19 atoms, 175 k-points, 5 steps): 40 s on 4 vCPUs (Intel Xeon 6975P-C).", "r²SCAN single point with band energies (19 atoms, 175 k-points, bands at 98 k-points): 44 s on 4 vCPUs (Intel Xeon 6975P-C).", "Together these used 13 vCPU-minutes."]}}